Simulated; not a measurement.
{"formula": "Nb6Ni16Ge7", "space_group": "Fm-3m", "property": "electron–phonon coupling and superconductivity", "method": {"name": "Harmonic phonons and their coupling to the electrons by linear response in r²SCAN, without spin–orbit coupling, and then the isotropic Eliashberg equations, with an assumed μ* of 0.13, the conventional value (arXiv:cond-mat/9604124), which we take at the phonons' root mean square energy", "program": "dft", "known_error": "In our tests on 39 superconductors it gave 0.3 to 5.5 times the measured transition temperature, and typically 1.3 times, on 20 its λ was typically 1.5 times the value inferred from experiment, and a few metals that hardly superconduct, or don't, got transitions of up to 12 K."}, "notes": ["The mesh of phonons stands for a supercell 11 Å wide. The electrons' smearing of 0.4 eV, with which the phonons were calculated, can hide a weak charge-density wave. For the sums over the Fermi surface, the phonons and their coupling were interpolated onto a much denser mesh.", "A transition temperature of zero means that none was found down to 0.1 K."], "structure": {"cell": {"a": 11.356}, "sites": [["Nb", "24e", 0.2967, 0, 0], ["Ni", "32f", 0.1172, 0.1172, 0.1172], ["Ni", "32f", 0.3324, 0.3324, 0.3324], ["Ge", "4a", 0, 0, 0], ["Ge", "24d", 0, 0.25, 0.25]], "relaxed_in": "r²SCAN", "starting_structure": "a calculated one from the Materials Project"}, "values": {"electron_phonon_coupling_lambda": 0.34, "lambda_by_the_element_that_moves": {"Nb": 0.1, "Ni": 0.17, "Ge": 0.07}, "three_lowest_branches_share_of_lambda_percent": 8, "most_strongly_coupled_share_of_the_zone_that_gives_half_of_lambda_percent": 45, "superconducting_temperature_K": 0.0, "superconducting_temperature_at_other_mu_star_K": {"0.10": 0.26, "0.16": 0}, "superconducting_temperature_anisotropic_K": 0.0, "sommerfeld_coefficient_with_phonon_enhancement_mJ_per_K2_per_mol_of_formula_units": 65, "states_of_both_spins_at_fermi_level_per_eV_per_atom": 0.71, "plasma_energy_eV": 1.9, "root_mean_square_fermi_speed_1e6_m_per_s": 0.16, "coupling_weighted_logarithmic_mean_phonon_energy_meV": 18, "coupling_weighted_root_mean_square_phonon_energy_meV": 20, "lambda_times_mean_square_phonon_energy_meV2": 140, "phonon_energy_below_which_half_of_lambda_lies_meV": 18, "highest_phonon_energy_meV": 43}, "ground_state": {"method": "r²SCAN", "program": "dft", "energy_above_hull_meV_per_atom": 3, "magnetic_order": "none"}, "notes_on_the_results": {"notes": ["With an eighth of the points on the mesh for the Fermi surface, λ comes out within 1%. The density of states on the mesh for the Fermi surface is 6% above the converged one, so λ is probably about as much too high. The figure that is given for the states at the Fermi level is the converged one, and not the mesh's. There were 2 runs, in which the phonons' mesh, the k-points and the Fermi surface's mesh stood for supercells of the following widths. At 11, 34 and 91 Å, the Fermi surface wasn't well resolved, and λ was 0.34. The run at 11, 34 and 136 Å gave this result. The phonons' own mesh wasn't refined. At q = (0.5, 0.5, 0.5) in the reciprocal axes of the cell that is given, where a distortion would double the primitive cell, the phonons are merely interpolated, so an instability there could be missed."]}, "run_times": {"this_property": ["r²SCAN single point, 2 runs (29 atoms): 9 s (3×3×3 k-mesh) and 32 s (6×6×6 k-mesh) on 4 vCPUs (AMD EPYC).", "r²SCAN relaxation (29 atoms, 5×5×5 k-mesh, 2 steps): 11 s on 16 vCPUs (AMD EPYC).", "r²SCAN DFPT electron–phonon coupling with its ground state, Boltzmann resistivity and Eliashberg equations, 2 runs (29 atoms, 108 k-points, 4-point q-mesh): 1.8 h (2,048-point fine k- and q-mesh) and 2.9 h (6,912-point fine k- and q-mesh) on 60 vCPUs (Intel Xeon).", "Together these used 283 vCPU-hours."]}}